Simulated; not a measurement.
{"formula": "CsAsSe2", "space_group": "Pbca", "property": "point defect", "of": {"defect": "interstitial As"}, "method": {"name": "HSE06 supercell at one k-point, with the atoms held where r²SCAN+rVV10 left them after a search in PBEsol, and corrected for its size", "program": "VASP 6.6.1, with our DFT code for the band gap and the permittivities, and pydefect 0.10.1 for the correction"}, "notes": ["Charges from +3 to −1 were calculated, in a supercell of 64 atoms whose images lie 11.8 Å apart. There, at one mean-value k-point, away from Γ, VASP relaxed 19 defect structures with PBEsol, and then, with r²SCAN+rVV10, the best at each charge that the defect held. A relaxation stops, often at its first step in the second functional, once it is predicted to gain under 4 meV more in the first or 8 meV in the second, and that gain is counted. One that runs out of steps may have up to 50 meV left. The size correction (after Kumagai and Oba) uses a static permittivity of 6.9 to 9.1 by axis.", "Only its likeliest places were calculated, so a lower one may have been missed. Only the nearest neighbours are listed, so longer bonds may be left out.", "The remaining notes are on the crystal's structure and ground state.", "A real form can lie above another if it is made at high pressure or temperature. DFT can also misrank two forms, as r²SCAN puts rutile above anatase, and hcp Co above bcc.", "The gap in r²SCAN+rVV10 is typically 20 to 30% too narrow, by our tests."], "caution": "Some of these results are doubtful; see the notes after them.", "structure": {"cell": {"a": 6.806, "b": 9.651, "c": 16.533}, "sites": [["Cs", "8c", 0.1352, 0.1953, 0.0767], ["As", "8c", 0.2379, 0.0294, 0.2847], ["Se", "8c", 0.0155, 0.6323, 0.7153], ["Se", "8c", 0.1353, 0.029, 0.4184]], "relaxed_in": "r²SCAN+rVV10", "starting_structure": "a measured one from the Crystallography Open Database"}, "values": {"host_band_gap_eV": 2.0, "stable_charges": null, "transition_levels": [{"charges": "+1/-1", "above_valence_band_eV": null, "below_conduction_band_eV": null}]}, "ground_state": {"method": "r²SCAN+rVV10", "program": "our DFT code", "energy_above_hull_meV_per_atom": 7, "magnetic_order": "none"}, "notes_on_the_results": {"notes": ["From another starting structure this defect rearranged the whole cell, so a lower form exists, its energies are upper limits, and its levels may be wrong.", "VASP then ran HSE06 on three of the defect's structures and on the perfect cell, with the atoms held. Those are the states that were stable in r²SCAN or might become so, and the hybrid hasn't tested any other charge. The valence-band top is the perfect cell's highest level, moved by r²SCAN's step from its k-point to the true top, and the gap of 2.0 eV is HSE06's by our DFT code.", "As the Fermi level rises through the gap, the defect's charge seems to go from +1 to −1. (+1/−1) isn't settled: at a charge of 0, the search for a trapped hole found only one that has at most a quarter of its orbital on any one atom, and whose depth this method can't give. Such a carrier can still be a small polaron that one atom shares with its neighbours. By r²SCAN or r²SCAN+rVV10, with the self-interaction taken out, most that we examined had over two thirds of their orbital on seven atoms. Whatever that state's energy, the charges +1 and −1 cross 0.89 eV above the valence-band top and 1.11 eV below the conduction-band bottom, so the acceptor level is at least that deep. The charge of +1 may not be stable at all, since the state at a charge of 0 may lie lower.", "Counting from the valence-band top, the study from r²SCAN+rVV10's energies, in the same gap, has (+1/−1) unsettled at 0.80 eV.", "At a charge of +1, it has 2 Se at 2.33 to 2.52 Å and 1 As at 2.43 Å, and one Se atom has moved 1.3 Å away from it. At a charge of −1, it has 1 Se at 2.32 Å and 2 As at 2.47 Å, and one Se atom has moved 1.6 Å away from it.", "The remark that a lower form exists rests on a run at a charge of +5, beyond the charges that were calculated here. So a further charge may be stable, but that doesn't show a lower form at any of these.", "The remaining notes are on the crystal's structure and ground state.", "The crystal lies 7 meV per atom above another structure of this formula, a measured one (COD 2208447) in space group P2_1/c."], "on_the_method": {"known_error": "This sort of defect wasn't checked systematically, but donors' levels deeper than 0.1 eV were 0.3 eV from measured ones on average, and anion vacancies' 0.5 eV."}}, "run_times": {"this_property": ["Our DFT code, r²SCAN single point (32 atoms, 12 k-points): 24 s on 4 vCPUs (AMD EPYC).", "Our DFT code, r²SCAN single point (32 atoms, 40 k-points): 21 s on 16 vCPUs (AMD EPYC).", "Our DFT code, r²SCAN single point with band energies, 3 runs (32 atoms): from 23 s (12 k-points, bands at 18 k-points) to 31 s (12 k-points, bands at 39 k-points) on 16 vCPUs, summing to 80 s.", "Our DFT code, HSE06 single point with band energies (32 atoms, 6 k-points, bands at 2 k-points): 4.2 min on 32 vCPUs (Intel Xeon).", "Our DFT code, r²SCAN DFPT Γ-point phonons, permittivity and Born charges with their ground state (32 atoms, 18 k-points, further k-points of its own for the field's response): 8.1 min on 16 vCPUs (Intel Xeon).", "pydefect, finite-size charge corrections, 29 runs: 2 to 5 s each on 4 vCPUs (AMD EPYC), summing to 84 s.", "Its runs, timed or not, include those on the perfect crystal, and the semilocal search for the defect's structures."]}}